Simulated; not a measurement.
{"formula": "TiGe2O6", "space_group": "C2/c", "property": "point defect", "of": {"defect": "Nb on Ti's site"}, "method": {"name": "r²SCAN supercell at one k-point, searched from several starting structures in PBEsol, corrected for its size, and set against HSE06's band edges", "program": "VASP 6.6.1, with our DFT code for the band edges and the permittivity, and pydefect 0.10.1 for the correction"}, "notes": ["Charges from +1 to −1 were calculated, in a supercell of 72 atoms whose images lie 10.0 Å apart. There, at one mean-value k-point, away from Γ, VASP relaxed ten defect structures with PBEsol, and then, with r²SCAN, the best at each charge that the defect held. A relaxation stops, often at its first step in the second functional, once it is predicted to gain under 4 meV more in the first or 8 meV in the second, and that gain is counted. One that runs out of steps may have up to 50 meV left. The size correction (after Kumagai and Oba) uses a static permittivity of 9.3 to 13.0 by axis.", "Only the nearest neighbours are listed, so longer bonds may be left out.", "The remaining notes are on the crystal's structure and ground state.", "In a wide-gap oxide of Ti, V, Nb, Ta, Mo or W, the gap in r²SCAN is typically 0 to 15% below the measured edge of absorption, by our tests."], "caution": "Some of these results are doubtful; see the notes after them.", "structure": {"cell": {"a": 9.969, "b": 8.89, "c": 5.554, "beta": 109.84}, "sites": [["Ti", "4e", 0, 0.1019, 0.25], ["Ge", "8f", 0.2049, 0.4139, 0.2572], ["O", "8f", 0.1075, 0.0681, 0.6251], ["O", "8f", 0.1346, 0.5232, 0.4444], ["O", "8f", 0.1418, 0.23, 0.2448]], "relaxed_in": "r²SCAN", "starting_structure": "a calculated one from the Materials Project"}, "values": {"stable_charges": null, "transition_levels": null}, "ground_state": {"method": "r²SCAN", "program": "our DFT code", "energy_above_hull_meV_per_atom": 51, "magnetic_order": "none"}, "notes_on_the_results": {"notes": ["The band edges are HSE06's, by our DFT code, 5.1 eV apart. Aligned by the mean electrostatic potential, HSE06's valence-band top lies 0.80 eV below r²SCAN's, and its conduction-band bottom 0.53 eV above r²SCAN's, whose gap is 3.80 eV with the supercell's settings. Unless it is said below, a deep level stays put while those edges move, so its depth changes by that edge's shift.", "The defect's levels aren't settled, since at a charge of −1 the whole cell rearranged. Started from the same rearrangement, the perfect supercell gains nothing that matters in PBEsol, so the rearrangement is the defect's own, and reaches too far for this cell.", "The study goes on without counting those runs of the defect, so none of the numbers below is settled. As the Fermi level rises through the gap, the defect's charge goes from +1 to 0. (+1/0) lies 3.98 eV above the valence-band top and 1.15 eV below the conduction-band bottom: its electron traps itself on a single Nb (one with 6 O neighbours). That comes from the closed shell's own orbital, counted from the band edge, which avoids the self-interaction that spreads such a carrier. This level moves with that edge, so HSE06's shift is no part of its depth. A missing state could only deepen the donor level.", "At a charge of +1, it has 6 O at 1.88 to 2.11 Å, where Ti had 6 O at 1.82 to 2.10 Å. At a charge of 0 the defect has the trapped electron. 78% of its orbital is on one Nb, with 6% on one O nearby. The Nb's 6 bonds to O, of 1.88 to 2.11 Å, lengthen by between 0.01 and 0.11 Å.", "Formation energy, not settled: −0.34 eV with the Fermi level in mid-gap (−2.90 eV at the valence-band top and 1.08 eV at the conduction-band bottom), under the conditions of growth that favour the defect most, with chemical potentials, counted from the elements at 0 K, of −3.29 eV for Nb and −4.52 eV for Ti, in equilibrium with elemental Ge, solid GeO₂ from the Materials Project, solid TiO₂ from the Materials Project and solid Nb₂O₅ from the Materials Project. Where the energy is below zero, the defect would form until it had moved the Fermi level. These energies put the crystal 51 meV per atom above its competing phases of other formulas, so it is taken as level with them, which narrows the chemical potentials' range or fixes them.", "At a charge of 0 the defect can capture a hole from the valence-band top, which frees 3.98 eV. Its luminescence isn't settled, since its levels aren't, so these numbers are only for information. The atoms then move, by 2.6 amu^½ Å in mass-weighted distance, and give 0.97 eV to phonons, so the emission peaks at 3.01 eV. Of that relaxation, 0.36 eV is the correction for the cell's size, mostly for the ions' polarisation beyond it. The motion and its forces are only those within the cell. By the forces that set off that motion, the phonons' mean energy is 75 meV, and so the Huang–Rhys factor is 13. That makes the band 0.64 eV wide at half its height in the cold, and 0.67 eV at 300 K. The two states' parabolas cross 2.3 eV up, which is the classical barrier to capture without light. Any error in HSE06's gap passes into these energies.", "At a charge of −1 at least one starting structure didn't settle, or rearranged the whole cell, and is left out. Where Nb has a partly filled d or f shell, its levels are less sure, since r²SCAN misplaces such a shell. At a charge of −1 the extra electrons spread widely from each of the search's usual starting structures that settled in PBEsol, whose conduction band lies too low. So four distorted starting structures were relaxed again at a k-point where that band lies 0.08 eV higher. The lowest structure that kept those electrons localised is the best at that charge back at the usual k-point, but its distortion reaches too far for this cell. A DX centre isn't ruled out.", "These further numbers aren't settled. A state at a charge of −1 isn't counted, since the whole cell rearranged. If it is counted, then by r²SCAN's own states, at +1, 0 and −1, without the trapped one, (0/−1) lies 0.21 eV below the conduction-band bottom.", "The remaining notes are on the crystal's structure and ground state.", "The crystal's relaxation moved far from the starting structure."], "on_the_method": {"known_error": "Twenty donors' levels were 0.15 eV from measured ones on average, but the seven deeper than 0.1 eV were 0.4 off and the worst 1.4; formation energies were 0.5 eV off for Schottky and Frenkel pairs, nearly all in halides, and a like calculation of neutral oxygen vacancies was 0.8 eV off."}}, "run_times": {"this_property": ["Our DFT code, r²SCAN single point (18 atoms, 36 k-points): 6 s on 4 vCPUs (AMD EPYC).", "Our DFT code, HSE06 single point with band energies (18 atoms, 30 k-points, bands at 3 k-points): 42 s on 16 vCPUs (AMD EPYC).", "Our DFT code, r²SCAN single point with band energies (18 atoms, 90 k-points, bands at 4 k-points): 39 s on 4 vCPUs (AMD EPYC 7R43).", "Our DFT code, r²SCAN DFPT Γ-point phonons, permittivity and Born charges with their ground state (18 atoms, 36 k-points, further k-points of its own for the field's response): 60 s on 16 vCPUs (Intel Xeon).", "pydefect, finite-size charge corrections, 18 runs: 1 to 4 s each on 4 vCPUs, summing to 42 s.", "Its runs, timed or not, include those on the perfect crystal, and any on an element, but not those behind its hull of competing phases."]}}